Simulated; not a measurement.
{"formula": "GaCrWO6", "space_group": "P4_2nm", "property": "magnetic ground state among collinear orders", "method": {"name": "r²SCAN+U (U = 1 eV on Cr and 3 eV on W)", "program": "dft", "known_error": "On oxides and halides with a U in our tests, it told rightly whether a magnet has a net moment or is an antiferromagnet in 158 of 184, missed measured ordered moments by 0.3 μB on average, and gave an order to 10 of 11 that really have none. Its competing phases and elements may have used one too. Put on one zero, their energies agreed within 0.13 meV per atom in nine of ten, but about one magnetic run in fifty ended in another state."}, "notes": ["The moments are spins alone, and a site's is that within a sphere whose radius is about 0.4 of its atom's shortest bond.", "The values with spin–orbit coupling rest on a further run, with no atom moved and the spins started along c. All the others leave it out.", "In our tests on oxides, the gap in r²SCAN with a U missed measured ones by 0.5 eV on average, and was about as often too wide as too narrow."], "caution": "Some of these results are doubtful; see the notes after them.", "values": {"magnetic_order": "antiferromagnetic", "kind_of_order_is_decided_in_this_method": true, "net_moment_μB_per_formula_unit": 0.0, "site_moments_μB": {"Cr": [2.41, -2.41]}, "with_spin_orbit": {"sizes_of_spin_moments_μB": {"Cr": 2.41}}, "without_it_on_the_same_k_points": {"sizes_of_spin_moments_μB": {"Cr": 2.41}}, "list_of_orders": [{"order": "the ground state's order (spins opposed in all of the Cr–Cr pairs at 4.58 Å and half at 5.51 Å)", "energy_meV_per_magnetic_atom": -3.1}, {"order": "spins opposed in none of the Cr–Cr pairs at 4.58 Å and all at 5.51 Å", "energy_meV_per_magnetic_atom": -2.6}, {"order": "spins opposed in half of the Cr–Cr pairs at 4.58 Å and half at 5.51 Å", "energy_meV_per_magnetic_atom": -2.0}, {"order": "spins opposed in none of the Cr–Cr pairs at 4.58 Å and half at 5.51 Å", "energy_meV_per_magnetic_atom": -1.3}, {"order": "parallel spins", "energy_meV_per_magnetic_atom": 0}]}, "structure": {"cell": {"a": 4.581, "c": 8.903}, "sites": [["Ga", "2a", 0, 0, 0], ["Cr", "2a", 0, 0, 0.3296], ["W", "2a", 0, 0, 0.6637], ["O", "4c", 0.1945, 0.1945, 0.8259], ["O", "4c", 0.1959, 0.1959, 0.5044], ["O", "4c", 0.2007, 0.2007, 0.1639]], "relaxed_in": "r²SCAN+U (U = 1 eV on Cr and 3 eV on W)", "starting_structure": "a calculated one from the Alexandria database"}, "ground_state": {"method": "r²SCAN+U", "program": "dft", "energy_above_hull_meV_per_atom": 17}, "notes_on_the_results": {"notes": ["By their coarse meshes of k-points, the list's energies can be several meV off.", "Spins are opposed in all of the Cr–Cr pairs at 4.58 Å and in half at 5.51 Å. The spins form (111) layers 1.5 Å apart, two up and two down.", "This is the lowest state found from eight collinear starts. The list's distances and energies, per Cr, are from rougher runs with fewer k-points, on the structure relaxed from parallel spins. With the full k-points, and relaxed only where that promised a gain, this state lies 3.1 meV per Cr below parallel spins. Relaxing this order promised next to no gain, so its structure is the one to which the parallel start relaxed. The list leaves out the state without moments, which lies at +2992."]}}